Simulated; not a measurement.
{"formula": "C12H12CoN10O2", "space_group": "P2_1/c", "property": "band gap", "method": {"name": "HSE06, without phonons or spin–orbit coupling", "program": "dft", "known_error": "In our tests on 44 magnetic insulators of 3d metals, HSE06 missed the measured gap, mostly an edge of absorption, by 0.7 eV on average, and was usually too wide."}, "notes": ["HSE06's band edges were sought on its k-mesh, at points where the ground state's bands lie at or near their edges, and where its own levels pointed to a narrower gap. So a place that symmetry doesn't fix is usually taken from those bands, and is only rough.", "Excitations within a partly filled d shell can absorb light far below this gap.", "Coordinates of k are in the reciprocal axes of the conventional cell.", "The remaining notes are on the crystal's structure and ground state.", "r²SCAN+rVV10 can choose the wrong magnetic order, or give one to a crystal that really has none."], "caution": "The crystal's structure or ground state is in some doubt; see the notes after the results.", "values": {"band_gap_eV": 3.85, "gap_type": "indirect, but nearly direct", "valence_top_at": "Γ", "conduction_bottom_at": "near k = (0, 0, 0.33)", "least_direct_gap_eV": 3.86, "least_direct_gap_at": "near k = (0, 0, 0.33)"}, "structure": {"cell": {"a": 7.903, "b": 12.684, "c": 7.132, "beta": 98.76}, "sites": [["Co", "2a", 0, 0, 0], ["C", "4e", 0.0766, 0.22, 0.9535], ["C", "4e", 0.2208, 0.169, 0.8874], ["C", "4e", 0.3275, 0.0075, 0.8129], ["C", "4e", 0.3573, 0.2224, 0.8292], ["C", "4e", 0.4658, 0.055, 0.7478], ["C", "4e", 0.4822, 0.1641, 0.7586], ["O", "4e", 0.1446, 0.0105, 0.2729], ["N", "4e", 0.0421, 0.1778, 0.4651], ["N", "4e", 0.0484, 0.6619, 0.4908], ["N", "4e", 0.1083, 0.6742, 0.9708], ["N", "4e", 0.1627, 0.7301, 0.4436], ["N", "4e", 0.2079, 0.063, 0.8827], ["H", "4e", 0.1102, 0.0698, 0.3505], ["H", "4e", 0.1412, 0.5542, 0.8495], ["H", "4e", 0.3109, 0.5775, 0.3115], ["H", "4e", 0.3627, 0.1923, 0.3376], ["H", "4e", 0.4094, 0.7031, 0.7883], ["H", "4e", 0.4378, 0.5074, 0.8046]], "relaxed_in": "r²SCAN+rVV10", "starting_structure": "a measured one from the Crystallography Open Database"}, "ground_state": {"method": "r²SCAN+rVV10", "program": "dft", "energy_above_hull_meV_per_atom": 220, "band_gap_eV": 1.83, "magnetic_order": "antiferromagnetic", "kind_of_order_is_decided_in_this_method": false}, "notes_on_the_results": {"notes": ["At their nearest, the two edges' k-points lie 0.30 Å⁻¹ apart.", "The remaining notes are on the crystal's structure and ground state.", "The magnetic order is undecided, since the lowest states are too close to rank with confidence. The spins lie 7.1 Å or more apart and hardly couple, so they would be paramagnetic at all but the lowest temperatures."]}, "run_times": {"this_property": ["HSE06 single point with band energies (74 atoms, 12 k-points, bands at 6 k-points, spin-polarised): 98 s on 32 vCPUs (Intel Xeon)."]}}